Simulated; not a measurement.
{"formula": "CsCaDyBr6", "space_group": "P-31c", "property": "band gap", "method": {"name": "HSE06, without phonons or spin–orbit coupling", "program": "our DFT code"}, "notes": ["HSE06's band edges were sought on its k-mesh, at points where the ground state's bands lie at or near their edges, and where its own levels pointed to a narrower gap. So a place that symmetry doesn't fix is usually taken from those bands, and is only rough.", "Real 4f levels can lie within the gap, and absorb light below it.", "Coordinates of k are in the reciprocal axes of the conventional cell.", "The remaining notes are on the crystal's structure and ground state.", "Dy is calculated as trivalent, with its 4f electrons held in the core, so their moment and levels are left out. Its PAW file is pslibrary's, regenerated with an added f projector that was set by agreement with VASP."], "values": {"band_gap_eV": 5.98, "gap_type": "indirect, but nearly direct", "valence_top_at": "M", "conduction_bottom_at": "near k = (0.29, 0.29, 0.44)", "least_direct_gap_eV": 6.0, "least_direct_gap_at": "M"}, "structure": {"cell": {"a": 7.398, "c": 15.271}, "sites": [["Cs", "2b", 0, 0, 0], ["Ca", "2c", "1/3", "2/3", 0.25], ["Dy", "2d", "2/3", "1/3", 0.25], ["Br", "12i", 0.009, 0.3851, 0.6423]], "relaxed_in": "r²SCAN+rVV10", "starting_structure": "a calculated one from the Alexandria database"}, "ground_state": {"method": "r²SCAN+rVV10", "program": "our DFT code", "energy_above_hull_meV_per_atom": 31, "band_gap_eV": 5.22, "magnetic_order_without_4f_moments": "none"}, "notes_on_the_results": {"on_the_method": {"known_error": "In our tests on ten ionic halides to which it gave 4 to 6 eV, HSE06 was 1.1 to 2.6 eV narrower than the measured band gap."}}, "run_times": {"this_property": ["Our DFT code, HSE06 single point with band energies (18 atoms, 12 k-points, bands at 3 k-points): 3.5 min on 16 vCPUs (Intel Xeon)."]}}